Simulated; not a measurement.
{"formula": "SrPd3Ga4", "space_group": "P4/mmm", "property": "optical response and colour of a metal", "method": {"name": "r²SCAN", "program": "dft", "known_error": "In our tests on 21 metals, its reflectance near 633 nm missed the measured one by 4 percentage points in the median, but by 19 to 28 in copper, TiN and AuAl₂, and in an earlier test by 38 in VN."}, "notes": ["The spectrum is that of independent particles, without local fields or spin–orbit coupling. The free electrons' damping isn't calculated, but taken as 0.1 eV. The transitions between bands are smeared by 0.1 eV, and their lifetimes, which would smooth peaks and dips, are left out.", "A reflectance is a flat surface's at normal incidence, and the colour is that of its mirror reflection in daylight. They and ε are means over polarisations. The film is free-standing and has that mean ε, and the sunlight is AM1.5G. The sphere is far smaller than the wavelength, and a value for a range is a mean over photon energy.", "The lowest plasmon is taken as the first energy at which ε₁ rises through zero with an ε₂ under 2, or under 5 if that zero is sharp. The strongest peak of energy loss can lie far higher. Over 8 eV ε₁ often grazes zero, so the plasmon can be many eV wide, and another zero could have counted. Its energy hasn't been tested against measurement."], "structure": {"cell": {"a": 4.332, "c": 8.168}, "sites": [["Sr", "1a", 0, 0, 0], ["Pd", "1b", 0, 0, 0.5], ["Pd", "2h", 0.5, 0.5, 0.1697], ["Ga", "4i", 0, 0.5, 0.3285]], "relaxed_in": "r²SCAN", "starting_structure": "a calculated one from the Alexandria database"}, "values": {"unscreened_plasma_energy_of_free_electrons_eV": 6.03, "least_unscreened_plasma_energy_over_polarisations_eV": 4.0, "polarisation_of_plasmon_and_onset": "across c", "lowest_plasmon_eV": 12.53, "interband_onset_eV": null, "reflectance_percent": {"450 nm": 65, "550 nm": 74, "633 nm": 75, "650 nm": 75}, "permittivity_at_633_nm": {"ε1": -17, "ε2": 15}, "interband_ε2": {"0.5 eV": 80, "0.75 eV": 42, "1 eV": 29, "1.25 eV": 27, "1.5 eV": 23, "2 eV": 13, "3 eV": 5.7, "5 eV": 6.0}, "plasmonic_quality_−ε1/ε2_at_633_nm": 1.1, "colour_CIELAB": {"L*": 89, "a*": -3, "b*": 7, "C*": 8}, "sunlight_absorbed_by_an_opaque_piece_percent": 26, "daylight_through_a_10_nm_film_percent": 31, "width_of_hyperbolic_range_eV": 0.0, "absorption_of_a_small_sphere_in_water_um2_per_um3": {"400 to 700 nm": 26, "700 to 1350 nm": 3.4}, "mean_interband_ε2_from_800_to_2500_nm": 36}, "ground_state": {"method": "r²SCAN", "program": "dft", "energy_above_hull_meV_per_atom": 99, "magnetic_order": "none"}, "notes_on_the_results": {"notes": ["The free electrons' plasma energy is 6.03 eV (6.8 across c and 4.0 along c). The plasmon is given for light polarised across c, where the crystal conducts best. With the transitions between bands, the lowest plasmon lies at 12.53 eV, where that polarisation's ε₁ rises through zero and ε₂, with the free electrons' part, is 1.1.", "For light polarised across c, the ε₂ of the transitions between bands is already over 1 at 0.3 eV, the lowest energy that is looked at, so no onset is given. A clear window, in which it stays under 1 just above the plasmon, is looked for only where the plasmon lies under 5 eV.", "At 633 nm, depending on the polarisation, it reflects 76% across c and 74% along c, a contrast of 2 points.", "The absorption of a small sphere of it in water has no strong, clear peak between 0.5 and 5 eV, but rises to 82 μm² per μm³ by 5 eV. The sphere's plasmon needs ε₁ near −3.5 and a small ε₂.", "From 6.11 eV to 7.78 eV, ε₁ is negative for one polarisation and positive for another, and that is the widest of several such stretches. But to count as hyperbolic it has to be larger in size than ε₂ in both, and no such range is 0.05 eV wide. Within that stretch it comes nearest at 7.31 eV, where ε is −0.43 + 3.4i across c and 0.42 + 3.3i along c."]}, "run_times": {"this_property": ["r²SCAN single point with independent-particle optics (8 atoms, 384 k-points, 192-point k-mesh for the optics, 126 bands, k·p interpolation between the k-points): 79 s on 4 vCPUs (AMD EPYC)."]}}